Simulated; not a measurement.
{"material": "amorphous Hf₇₆Y₁₈La₆ oxynitride with 24% N", "nominal_atomic_percent": {"Hf": 28.37, "La": 2.24, "N": 15.04, "O": 47.63, "Y": 6.72}, "how_its_cells_were_made": "The learned potential PET-MAD-S 1.6 cooled 6 melts of about 100 atoms (starting temperature 4300 to 4500 K) at 95 to 300 K/ps, with its pressure corrected to DFT's, to 45% of their starting temperature, and then to 300 K in a few ps. VASP, in r²SCAN+rVV10 without spin, then relaxed each glass's atoms and volume at 0 K. Springs kept the hot anions from pairing. So fast a quench leaves more disorder than a real glass has, and the composition may really crystallise or unmix.", "cell": "Number 5 of 6. One cell's values scatter about the glass's.", "atoms_in_the_cell": {"Hf": 28, "La": 2, "N": 15, "O": 47, "Y": 7}, "structure": {"method": "A learned potential's quench, last relaxed in r²SCAN+rVV10 by our DFT code.", "cubic_cell_side_angstrom": 11.03, "positions_angstrom": {"Hf": [[9.38, 0.76, 9.67], [0.22, 0.05, 3.86], [3.98, 1.25, 9.8], [8.14, 9.59, 4.38], [3.28, 10.47, 5.24], [5.53, 10.47, 1.76], [10.38, 4.34, 6.8], [0.69, 10.6, 0.26], [7.05, 3.66, 6.32], [1.44, 7.95, 3.01], [6.73, 6.42, 1.01], [0.29, 5.75, 1.18], [3.08, 1.49, 2.14], [0.21, 2.63, 1.56], [3.19, 6.72, 5.63], [8.9, 5.53, 3.34], [10.65, 7.58, 5.75], [3.81, 7.43, 0.56], [4.92, 4.85, 9.06], [9.56, 8.29, 1.34], [8.48, 0.47, 1.57], [4.96, 8.04, 3.5], [1.22, 2.97, 9.33], [1.12, 10.92, 7.48], [8.92, 1.05, 6.61], [4.25, 8.6, 8.35], [5.9, 0.99, 4.31], [6.1, 0.01, 7.48]], "La": [[8.87, 5.77, 9.43], [0.99, 7.77, 8.91]], "N": [[10.51, 6.97, 2.67], [3.15, 8.48, 4.4], [10.24, 4.29, 2.29], [2.15, 6.4, 1.74], [5.01, 10.58, 9.13], [6.79, 1.14, 2.43], [10.49, 1.06, 7.91], [1.54, 0.41, 5.4], [1.34, 0.45, 2.05], [4.13, 0.44, 3.52], [1.86, 3.13, 2.62], [1.08, 3.65, 6.24], [9.7, 10.24, 10.97], [5.02, 6.45, 2.15], [6.26, 9.57, 3.6]], "O": [[8.17, 7.63, 8.38], [5.2, 2.79, 9.88], [7.13, 10.12, 0.69], [7.11, 1.89, 7.33], [2.42, 1.45, 8.31], [1.29, 10.2, 9.44], [9.97, 1.38, 2.62], [6.63, 5.01, 10.45], [7.26, 4.68, 2.08], [5.93, 9.04, 7.12], [7.95, 7.24, 2.52], [0.67, 8.89, 1.31], [4.66, 0.75, 6.18], [8.24, 7.48, 0.04], [7.34, 5.15, 4.81], [3.85, 5.67, 10.54], [3.34, 4.79, 4.91], [2.57, 2.24, 10.96], [7.25, 11.02, 5.6], [5.3, 6.7, 8.26], [0.93, 4.14, 0.05], [10.54, 3.95, 8.8], [10.71, 6.38, 7.4], [4.36, 0.66, 0.68], [5.66, 7.84, 10.84], [8.66, 8.0, 5.42], [2.92, 3.99, 8.65], [5.23, 4.12, 7.15], [9.59, 0.01, 5.03], [0.06, 1.58, 10.65], [8.03, 10.83, 8.42], [4.66, 3.25, 1.99], [1.31, 6.73, 4.83], [10.67, 6.9, 10.73], [3.02, 9.79, 7.17], [2.83, 7.19, 7.47], [10.08, 5.48, 5.03], [3.05, 8.31, 9.96], [5.19, 6.79, 5.1], [4.03, 9.02, 1.84], [7.97, 5.03, 7.45], [9.16, 9.83, 2.66], [0.24, 9.11, 4.24], [5.88, 2.88, 4.8], [0.23, 9.04, 7.05], [9.05, 2.93, 5.96], [8.29, 1.81, 11.02]], "Y": [[7.29, 9.03, 9.77], [3.21, 3.05, 6.59], [5.41, 4.74, 3.68], [1.12, 4.54, 4.2], [3.07, 4.31, 0.98], [6.5, 3.01, 0.75], [6.95, 6.97, 6.7]]}}, "density": {"method": "The volume that VASP's r²SCAN+rVV10 gave after the learned potential's quench.", "known_error": "It was 4% from the measured density (root mean square) in 45 oxide glasses and dense films.", "g_per_cm3": 8.49}, "thermal_conductivity": {"method": "Calculated by the harmonic theory of Allen and Feldman, in r²SCAN+rVV10 without spin, by our plane-wave PAW DFT code. That relaxed the cell's atoms again at its volume, to 0.003 eV/Å, and found its force constants by perturbation theory, at 500 eV and Γ. They were interpolated to 4×4×4 wavevectors, with the long-ranged forces of the Born charges. A mode's diffusivity sums its couplings to the others by the heat flux, and we gave that sum's delta function a Gaussian's standard deviation of 1.1 meV, which is four spacings of the lower half of the modes. The modes have Bose–Einstein statistics, and the structure is frozen at every temperature. Anharmonicity, the long free paths of sound waves, any electrons' heat and a film's interfaces are left out.", "known_error": "It usually reads low, and it failed its check on films. For about 55 bulk oxide glasses at room temperature, it gave a median 0.8 of the measured value, and 0.65 to 1.1 for eight in ten. About a quarter of those were measured as diffusivities, which we multiplied by our own heat capacities. For 19 oxide and nitride films the median was 0.8 too, but that range was 0.5 to 1.6, and it predicted the changes between one laboratory's films no better than assuming none. In–Zn and In–Ga–Zn oxides read 0.45 to 0.75, and no oxide of Hf or Zr could be checked. Other temperatures are nearly unchecked, and the cold values can be much lower still, as Si₃N₄'s was at 100 K.", "at_300_k_w_per_m_k": 0.774, "along_x_y_and_z_at_300_k_w_per_m_k": [0.787, 0.737, 0.799], "by_temperature_w_per_m_k": {"100 K": 0.404, "150 K": 0.543, "200 K": 0.647, "250 K": 0.721, "300 K": 0.774, "400 K": 0.84, "500 K": 0.876, "600 K": 0.897}}, "dielectric_response": {"method": "Perturbation theory in r²SCAN+rVV10 by our DFT code, on a shifted 2×2×2 mesh, with the ions' part from the harmonic modes at Γ. One soft mode can dominate that part in a cell.", "known_error": "These weren't themselves checked against measurements. In 356 oxide cells both constants were a median 2% above those of a method in VASP, whose static constant erred by about 25% against measured oxides. That one was 1.6 to 1.8 times too high for five of nine films with much La or Zr, and only 0.4 to 0.6 of the four highest measured constants, those of Nb₂O₅, SrTa₂O₆, LaLuO₃ and a bismuth borate.", "electronic_dielectric_constant": 4.87, "static_dielectric_constant": 20.7, "mean_born_charges_e": {"Hf": 4.77, "La": 4.33, "N": -3.12, "O": -2.61, "Y": 3.88}}, "notes_on_the_results": {"remarks": ["2 of the 6 melts showed Bragg peaks at first, and ended amorphous only when cooled again, faster."]}, "run_times": ["r²SCAN+rVV10 relaxation, perturbation theory with a field and Allen–Feldman sums in our DFT code (99 atoms): 914 s on 16 vCPUs (AMD EPYC)."]}